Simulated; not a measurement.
{"formula": "Fe6CoRh", "space_group": "Cmmm", "property": "Bader charges", "method": {"name": "r²SCAN, with Bader's analysis of the density", "program": "our DFT code", "known_error": "In our tests on over 100 crystals, our DFT code's and VASP's mean charges of an element differed by 0.01 e in the median, and by about 0.3 e at most, in perchlorates, where our DFT code's match a calculation with all the electrons."}, "notes": ["Sites are numbered by element in the order of the structure's list, and are given only where an element's atoms differ by 0.05 e or more.", "A Bader charge is not an oxidation state: in a salt it's usually smaller, and in an alloy it also counts how the atoms share the space.", "Our own script averages the atoms' charges, and gives any maximum of the density on a bond between two like atoms of a non-metal or metalloid to those atoms.", "Electrons between the atoms, as in an electride, count as an atom's unless the density has a maximum there.", "The remaining notes are on the crystal's structure and ground state.", "r²SCAN puts the magnetic metals Cr, Fe and Co too low in energy beside many of their compounds, so one that has been made can seem unstable, most of all where that element is among its competing phases.", "r²SCAN can give a metal moments that are too large, or that the real one lacks, and can choose the wrong order."], "caution": "The crystal's structure or ground state is in some doubt; see the notes after the results.", "structure": {"cell": {"a": 5.765, "b": 8.195, "c": 4.085}, "sites": [["Fe", "4e", 0.25, 0.25, 0], ["Fe", "4h", 0.2398, 0, 0.5], ["Fe", "4j", 0, 0.2509, 0.5], ["Co", "2a", 0, 0, 0], ["Rh", "2b", 0.5, 0, 0]], "relaxed_in": "r²SCAN", "starting_structure": "a calculated one from the Alexandria database"}, "values": {"mean_charges_e": {"Fe": 0.18, "Co": -0.21, "Rh": -0.89}, "charges_of_unlike_sites_e": {"Fe1": 0.25, "Fe2": 0.24, "Fe3": 0.05}, "mean_basin_volumes_Å3": {"Fe": 11.3, "Co": 12.1, "Rh": 16.4}}, "ground_state": {"method": "r²SCAN", "program": "our DFT code", "energy_above_hull_meV_per_atom": 14, "magnetic_order": "ferromagnetic"}, "notes_on_the_results": {"notes": ["The remaining notes are on the crystal's structure and ground state.", "The ground state leaves out spin–orbit coupling, which is strong on Rh, and can change or remove the moments, and with them the order and any gap."]}, "run_times": {"this_property": ["Our DFT code, r²SCAN single point with Bader charges (8 atoms, 864 k-points, spin-polarised): 41 s on 16 vCPUs (AMD EPYC)."]}}